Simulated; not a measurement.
{"formula": "Si", "space_group": "Pm-3n", "property": "lattice thermal conductivity", "of": {"temperature_K": 600}, "method": {"name": "the phonons' Boltzmann equation with three-phonon, four-phonon and isotope scattering, and wave-like tunnelling between branches, on forces from r²SCAN", "program": "The DFT code, phono3py 4.13 and FourPhonon 1.3, with our own scripts for the force constants", "known_error": "In our test of r²SCAN near 300 K on 44 crystals that are bonded in three dimensions, it lay typically 13% above single crystals' measured values and 50% above polycrystals', and one in ten was off by a factor of 2."}, "notes": ["The conductivity is a mean over directions, for the perfect lattice as it is at 0 K, whether or not that survives to this temperature.", "The force constants were fitted to the forces in 24 randomly displaced supercells.", "The strongest bonds set the cubic forces' share, which says little of a loosely held atom.", "The carriers' medians are weighted by the heat that each mode carries, and that of the free path needn't be the product of the other two. These medians follow whichever modes still carry the heat, so more scattering can raise them.", "Branches are counted from the lowest at each wavevector.", "The phonons' mesh has 125 wavevectors, and a listed mode's share of the heat is that of all its equivalent wavevectors together. The modes nearest Γ also stand for the longer waves that the mesh misses, so their shares, and those of the lowest frequencies, depend on the mesh.", "Tunnelling between branches is in the conductivity, and is left out of the shares of the heat and of the medians.", "Wavevectors q are in the reciprocal axes of the conventional cell.", "The remaining notes are on the crystal's structure and ground state.", "The gap in r²SCAN is typically 20 to 30% too narrow, by our tests."], "caution": "The crystal's structure or ground state is in some doubt; see the notes after the results.", "structure": {"cell": {"a": 10.188}, "sites": [["Si", "6c", 0.25, 0, 0.5], ["Si", "16i", 0.1837, 0.1837, 0.1837], ["Si", "24k", 0, 0.3079, 0.1172]], "relaxed_in": "r²SCAN", "starting_structure": "a calculated one from the Alexandria database"}, "values": {"conductivity_W_per_m_K": 27, "isotopically_pure_conductivity_W_per_m_K": 27, "conductivity_in_100_nm_grains_W_per_m_K": 7.6, "frequency_below_which_heat_is_carried_in_100_nm_grains_cm-1": {"50%": 95, "90%": 238}, "percent_of_heat_by_the_lowest_three_branches_in_100_nm_grains": 50, "lattice_thermal_diffusivity_mm2_per_s": 16, "isochoric_heat_capacity_MJ_per_m3_K": 1.7, "heat_carriers": {"median_free_path_nm": 350, "median_speed_km_per_s": 4.5, "median_lifetime_ps": 65, "percent_of_heat_capacity_that_carries_half_the_heat": 0.43}, "frequency_below_which_heat_is_carried_cm-1": {"50%": 69, "90%": 127}, "percent_of_heat_by_frequency_cm-1": {"0 to 50": 28, "50 to 75": 27, "75 to 100": 27, "100 to 125": 7, "125 to 150": 3, "150 to 175": 2, "175 to 200": 0, "200 to 225": 2, "over 225": 3}, "percent_of_heat_by_branch": {"1": 28, "2": 27, "3": 25, "4": 3, "5": 2, "6": 1, "7 to 138": 14}, "modes_that_carry_the_most_heat": [{"branch": 3, "at": "q = (1/5, 1/5, 0)", "equivalent_wavevectors": 12, "frequency_cm-1": 78, "speed_km_per_s": 8.2, "lifetime_ps": 65, "percent_of_heat": 9.9}, {"branch": 3, "at": "q = (1/5, 0, 0)", "equivalent_wavevectors": 6, "frequency_cm-1": 55, "speed_km_per_s": 8.2, "lifetime_ps": 100, "percent_of_heat": 9.0}, {"branch": 1, "at": "q = (1/5, 0, 0)", "equivalent_wavevectors": 6, "frequency_cm-1": 33, "speed_km_per_s": 4.9, "lifetime_ps": 260, "percent_of_heat": 8.5}, {"branch": 2, "at": "q = (1/5, 0, 0)", "equivalent_wavevectors": 6, "frequency_cm-1": 33, "speed_km_per_s": 4.9, "lifetime_ps": 260, "percent_of_heat": 8.5}, {"branch": 1, "at": "q = (1/5, 1/5, 0)", "equivalent_wavevectors": 12, "frequency_cm-1": 44, "speed_km_per_s": 4.5, "lifetime_ps": 120, "percent_of_heat": 5.9}, {"branch": 2, "at": "q = (1/5, 1/5, 0)", "equivalent_wavevectors": 12, "frequency_cm-1": 46, "speed_km_per_s": 4.7, "lifetime_ps": 100, "percent_of_heat": 5.2}, {"branch": 1, "at": "q = (2/5, 1/5, 0)", "equivalent_wavevectors": 24, "frequency_cm-1": 68, "speed_km_per_s": 4.2, "lifetime_ps": 66, "percent_of_heat": 4.2}, {"branch": 2, "at": "q = (2/5, 1/5, 0)", "equivalent_wavevectors": 24, "frequency_cm-1": 70, "speed_km_per_s": 4.2, "lifetime_ps": 63, "percent_of_heat": 4.0}], "heat_capacity_weighted_anharmonic_linewidth_percent_of_frequency": 0.7, "cubic_forces_at_classical_thermal_displacements_percent_of_harmonic": 21, "four_phonon_percent_of_heat_carrying_phonons_scattering": 10, "tunnelling_percent_of_conductivity": 2}, "ground_state": {"method": "r²SCAN", "program": "dft", "energy_above_hull_meV_per_atom": 93, "magnetic_order": "none"}, "notes_on_the_results": {"notes": ["The conductivity would be 11% higher without four-phonon scattering, and 1% higher in the relaxation-time approximation.", "Our own correction for the longest sound waves, which phono3py's mesh samples poorly, gives 20% of the conductivity.", "The grains' walls are taken to scatter every phonon. The conductivity in grains includes 0.59 W/(m K) of tunnelling, which was calculated again with the walls' scattering added to the modes' widths.", "By the fitted force constants, the lowest optical mode at Γ is 117 cm⁻¹; and the lowest mode of the waves that double the cell, at X, is 76 cm⁻¹, moving the atoms mostly across the wavevector.", "A separate calculation of its harmonic spectrum, by frozen waves, found no imaginary mode at its own wavevectors.", "The remaining notes are on the crystal's structure and ground state.", "Another structure of this formula, a measured one (COD 4104917) in space group Fd-3m, lies 93 meV per atom below the crystal."]}, "run_times": {"this_property": ["Drawing of randomly displaced supercells: 2 s on 4 vCPUs (AMD EPYC).", "r²SCAN single point, 28 runs: from 18 s (184 atoms, 2 k-points) to 56 s (230 atoms, 4 k-points) on 16 vCPUs (AMD EPYC), summing to 13 min.", "phono3py and FourPhonon, phonon Boltzmann transport with three-phonon scattering and randomly sampled four-phonon processes, after a fit of force constants to given forces (46 atoms, 125 three-phonon q-points): 2.5 min on 16 vCPUs (AMD EPYC).", "Together these used 4.0 vCPU-hours."]}}